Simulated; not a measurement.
{"formula": "FePSe", "space_group": "P2_1/c", "property": "Bader charges", "method": {"name": "r²SCAN, with Bader's analysis of the density", "program": "our DFT code", "known_error": "In our tests on over 100 crystals, our DFT code's and VASP's mean charges of an element differed by 0.01 e in the median, and by about 0.3 e at most, in perchlorates, where our DFT code's match a calculation with all the electrons."}, "notes": ["A Bader charge is not an oxidation state: in a salt it's usually smaller, and in an alloy it also counts how the atoms share the space.", "Our own script averages the atoms' charges, and gives any maximum of the density on a bond between two like atoms of a non-metal or metalloid to those atoms."], "caution": "The crystal's structure or ground state is in some doubt; see the notes after the results.", "values": {"mean_charges_e": {"Fe": 0.47, "P": -0.13, "Se": -0.34}, "mean_basin_volumes_Å3": {"Fe": 9.9, "P": 15.6, "Se": 17.8}}, "structure": {"cell": {"a": 5.71, "b": 5.684, "c": 5.768, "beta": 112.29}, "sites": [["Fe", "4e", 0.2356, 0.0077, 0.2131], ["P", "4e", 0.3578, 0.1329, 0.6202], ["Se", "4e", 0.1619, 0.6273, 0.3163]], "relaxed_in": "r²SCAN", "starting_structure": "a calculated one from the Materials Project"}, "ground_state": {"method": "r²SCAN", "program": "our DFT code", "energy_above_hull_meV_per_atom": 124, "magnetic_order": "none"}, "notes_on_the_results": {"notes": ["The remaining notes are on the crystal's structure and ground state.", "Another structure of this formula, one from OQMD in space group P2_1/c too but with its atoms arranged differently, lies 121 meV per atom below the crystal.", "In the search of magnetic orders, one start lost its moments as it relaxed, and ended about 121 meV per atom below the ground state that is given, in another structure. So the crystal has a lower form.", "In r²SCAN, a gap as narrow as this crystal's is often half the real one, or less."]}, "run_times": {"this_property": ["Our DFT code, r²SCAN single point with Bader charges (12 atoms, 252 k-points): 44 s on 4 vCPUs (AMD EPYC)."]}}